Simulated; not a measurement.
{"formula": "Sc6C2NS2", "space_group": "C2/m", "property": "relaxed structure and formation energy", "method": {"name": "r²SCAN", "program": "dft", "known_error": "On compounds other than oxides and halides in our tests, it missed measured formation enthalpies by 0.06 eV per atom and volumes by 1.6% on average. Its competing phases and elements may have used any of our builds. Put on one zero, their energies agreed within 0.13 meV per atom in nine of ten, but about one magnetic run in fifty ended in another state."}, "notes": ["A learned potential took the relaxation's first steps, and DFT finished it. No distortion of lower symmetry was looked for, except any that an order of spins or orbitals brings, so the crystal may be unstable against one.", "The hull is built from a list of measured and predicted phases of these elements, in the same method. Most of those were relaxed by a learned potential and then loosely by DFT, which in a few left the potential's cell as it was.", "In our tests the cohesive energies of 22 transition metals missed by 0.4 eV per atom on average, and a compound carries its elements' errors in proportion.", "The states at the Fermi level are averaged over about 0.1 eV.", "A label such as Sc1 counts that element's sites, in the structure's order.", "The formation energy is relative to hcp Sc (ferromagnetic in r²SCAN, unlike the real metal; the moments lower that metal by about 40 meV per Sc atom), graphite, N₂ molecules and orthorhombic S₈.", "Our list of phases has no other structure of this formula, so none was compared."], "structure": {"cell": {"a": 5.86, "b": 10.109, "c": 6.161, "beta": 108.58}, "sites": [["Sc", "4i", 0.2624, 0, 0.7954], ["Sc", "8j", 0.2357, 0.1664, 0.2088], ["C", "4g", 0, 0.3317, 0], ["N", "2a", 0, 0, 0], ["S", "4h", 0, 0.1663, 0.5]], "relaxed_in": "r²SCAN", "before_relaxation": {"source": "a calculated one from the Alexandria database", "space_group": "C2/m", "cell": {"a": 5.872, "b": 10.13, "c": 6.183, "beta": 108.52}, "sites": [["Sc", "4i", 0.2612, 0, 0.796], ["Sc", "8j", 0.2351, 0.1671, 0.2087], ["C", "4g", 0, 0.3318, 0], ["N", "2a", 0, 0, 0], ["S", "4h", 0, 0.1665, 0.5]]}}, "values": {"formation_energy_eV_per_atom": -1.528, "energy_above_hull_meV_per_atom": 6, "cohesive_energy_eV_per_atom": 6.08, "band_gap_eV": 0.0, "states_at_fermi_level_per_eV_per_atom": 0.27, "unenhanced_sommerfeld_coefficient_mJ_per_K2_per_mol_of_atoms": 0.63, "density_g_per_cm3": 3.57, "volume_Å3_per_atom": 15.72, "magnetic_order": "none", "dimensions_of_bonding": 3, "is_polar": false, "nearest_neighbours_Å": {"Sc–N": 2.28, "Sc–C": 2.29, "Sc–S": 2.59}, "neighbours": {"Sc1": "1 N at 2.28 Å, 2 C at 2.30 Å, 2 S at 2.59 Å and 9 Sc at 3.10 to 3.40 Å", "Sc2": "2 C at 2.29 and 2.31 Å, 1 N at 2.29 Å, 2 S at 2.59 Å and 9 Sc at 3.10 to 3.40 Å", "C": "6 Sc (2 at 2.29, 2 at 2.30 and 2 at 2.31 Å)", "N": "6 Sc (2 at 2.28 and 4 at 2.29 Å)", "S": "6 Sc at 2.59 Å"}, "lowest_mixture_of_other_formulas": [{"formula": "Sc6C3S2", "space_group": "C2/m", "share_of_atoms": 0.5, "formation_energy_eV_per_atom": -1.3, "structure_is_from": "Alexandria"}, {"formula": "Sc3CS2", "space_group": "C2/m", "share_of_atoms": 0.273, "formation_energy_eV_per_atom": -1.777, "structure_is_by_analogy": true}, {"formula": "Sc6N5", "space_group": "C2/m", "share_of_atoms": 0.2, "formation_energy_eV_per_atom": -2.002, "structure_is_from": "Alexandria"}, {"formula": "Sc", "share_of_atoms": 0.027}], "energy_above_that_mixture_meV_per_atom": 6}, "notes_on_the_results": {"notes": ["Through its 2 C, 1 N and 2 S, each Sc shares edges with 8 Sc, and corners with 9 Sc (Sc–C/S/N–Sc 94 to 180°).", "No lower state came from starting with parallel spins."]}, "run_times": {"relaxation_and_ground_state": ["The learned potential PET-MAD, first guess at the structure, which DFT may not use (11 atoms): 11 s on 4 vCPUs (Intel Xeon).", "r²SCAN single point, 2 runs (11 atoms): 13 s (192 k-points, light settings) and 14 s (63 k-points, spin-polarised) on 4 vCPUs (AMD EPYC).", "r²SCAN single point, 3 runs (11 atoms): from 11 s to 12 s (both of those: 192 k-points, spin-polarised, light settings) on 16 vCPUs (AMD EPYC), summing to 35 s.", "r²SCAN relaxation (11 atoms, 240 k-points, 5 steps): 7 s on 16 vCPUs (AMD EPYC).", "r²SCAN single point with band energies (11 atoms, 256 k-points, bands at 402 k-points): 13 s on 16 vCPUs (AMD EPYC).", "Together these used 17 vCPU-minutes."]}}